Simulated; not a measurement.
{"formula": "Ra2AsBr", "space_group": "R-3m", "property": "refractive index and optical absorption", "method": {"name": "r²SCAN+rVV10 by independent particles, moved to HSE06's gap, without excitons, local fields, phonons or spin–orbit coupling", "program": "dft", "known_error": "In our tests on 54 crystals with direct gaps over 1.2 eV, it missed the refractive index measured below the gap by 3% on average, while Abbe numbers were about a quarter too high, and absorption near the edge was often only half the measured."}, "notes": ["The onsets share the error of HSE06's gap. In our tests on 150 semiconductors to which it gave 1 to 4 eV, HSE06 missed the measured gap by 0.3 eV on average, and was up to about 1 eV too narrow in ionic ones.", "Coordinates of k are in the reciprocal axes of the conventional cell.", "The remaining notes are on the crystal's structure and ground state.", "Nearly all the compounds of Ra from which the hull is built are copies of like elements' compounds, so a missing competing phase is likelier than usual.", "The gap in r²SCAN+rVV10 is typically 20 to 30% too narrow, by our tests."], "caution": "Some of these results are doubtful; see the notes after them.", "structure": {"cell": {"a": 4.906, "c": 23.971}, "sites": [["Ra", "6c", 0, 0, 0.2598], ["As", "3a", 0, 0, 0], ["Br", "3b", 0, 0, 0.5]], "relaxed_in": "r²SCAN+rVV10", "starting_structure": "a guess, made by putting other elements into another crystal's structure, with its cell estimated from like compounds, by learned potentials and a fit to DFT's volumes"}, "values": {"refractive_index_at_long_wavelengths": 2.36, "electronic_permittivity": 5.55, "refractive_index_at_589_nm": 2.78, "refractive_index_at_589_nm_by_polarisation": {"across c": 2.84, "along c": 2.66}, "birefringence_at_long_wavelengths": 0.032, "birefringence_at_589_nm": 0.178, "abbe_number": null, "onset_of_direct_absorption_at_1_per_μm_eV": 1.86, "onset_above_band_gap_eV": 0.09, "onset_of_direct_absorption_at_10_per_μm_eV": 2.36, "direct_absorption_at_589_nm_per_μm": 6.8, "efficiency_of_an_ideal_solar_cell_0.5_μm_thick_by_direct_absorption_percent": 24.2}, "ground_state": {"method": "r²SCAN+rVV10", "program": "dft", "energy_above_hull_meV_per_atom": 0, "magnetic_order": "none"}, "notes_on_the_results": {"notes": ["Every transition is moved up by 0.43 eV, which makes the least direct gap 1.84 eV, as in HSE06. The band gap in HSE06 is 1.76 eV, and without phonons nothing is absorbed between the two.", "The transition across r²SCAN+rVV10's least direct gap, at the zone-boundary point k = (0, 0.5, 1), is weak: its Kane energy 2|p|²/m is 0.40 eV, as a mean over polarisations (0.59 across c and 0.00 along c). The first transition at that point whose mean Kane energy is 1 eV or more lies 2.88 eV higher.", "The polarisations' onsets lie close together: their spread, from where one reaches 1 per μm to where all do, is 0.04 eV.", "Up to 9 eV, the mean ε₂, smoothed by 0.1 eV, has peaks of 3.8 at 2.8 eV, 5.5 at 3.8 eV, 5.5 at 5.8 eV and 5.4 at 6.7 eV.", "Light of 589 nm lies above the direct gap, so the index there is the real part of a complex one, which we haven't tested and which can change fast with the wavelength. The mean index doesn't rise from 656 nm to 486, where it is 2.80 and 2.74, so it has no Abbe number.", "Sunlight (AM1.5G) offers 20.7 mA/cm² above the band gap of 1.76 eV, of which a film 500 nm thick on a mirror, with no reflection at its front, absorbs 18.1 by direct transitions. With only the radiative loss of a perfect absorber with that gap, a film's efficiency would be 24.2%.", "Spin–orbit coupling, which is left out, narrows the least direct gap by 0.11 eV, and may move the onsets by as much."]}, "run_times": {"this_property": ["HSE06 single point with band energies (4 atoms, 108 k-points, bands at 2 k-points): 11 s on 16 vCPUs (AMD EPYC).", "r²SCAN+rVV10 single point with independent-particle optics, 2 runs (4 atoms, 108 k-points): 24 s (1 k-point for the optics, 18 empty bands) and 4.7 min (39 empty bands, k·p interpolation between the k-points) on 4 vCPUs (Intel Xeon).", "Together these used 23 vCPU-minutes."]}}